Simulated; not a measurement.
{"formula": "RbCa2PuCl8", "space_group": "P2/m", "property": "electric field gradients and quadrupole couplings", "method": {"name": "r²SCAN+U (U = 1 eV on Pu)", "program": "dft", "known_error": "In our tests on 74 crystals, none a known magnet or with a U, 83 quadrupole couplings lay typically 10% from the measured ones, but small ones can be far off, and in four salts with nearly degenerate d orbitals Fe's Mössbauer splittings were mostly 1.6 to 3 times too large."}, "notes": ["The gradients are for atoms at rest. Vzz is the tensor's principal value of largest size. A coupling is the size of eQVzz/h, for the isotope's tabulated quadrupole moment Q (Stone, IAEA, INDC(NDS)-0833, 2021). A site's number counts its element's sites in the structure's order.", "Spin–orbit coupling is left out, which can move the gradients at and beside Pu. In our tests it moved some heavy elements' by next to nothing, and Bi's in Bi₂Se₃ by over half.", "The gradients are those of the magnetic state, whose order, uneven filling of the orbitals or slight distortion can give a site a gradient or an asymmetry that the structure's symmetry forbids. Where it makes a site's atoms differ, the largest is given. An NQR line leaves out the hyperfine field of that order, which would split it.", "The remaining notes are on the crystal's structure and ground state.", "With spin–orbit coupling a gap in r²SCAN+U is usually too narrow, so it needn't be nearer the real one than the gap without.", "r²SCAN+U can choose the wrong magnetic order, or give one to a crystal that really has none."], "caution": "Some of these results are doubtful; see the notes after them.", "structure": {"cell": {"a": 6.49, "b": 8.687, "c": 6.636, "beta": 90.59}, "sites": [["Rb", "1a", 0, 0, 0], ["Ca", "2l", 0.5, 0.246, 0.5], ["Pu", "1b", 0, 0.5, 0], ["Cl", "2m", 0.2744, 0, 0.6194], ["Cl", "2n", 0.2671, 0.5, 0.6654], ["Cl", "4o", 0.2536, 0.2857, 0.1654]], "relaxed_in": "r²SCAN+U (U = 1 eV on Pu)", "starting_structure": "a calculated one from the Alexandria database"}, "values": {"sites": {"Rb": {"Vzz_1e21_V_per_m2": -2.24, "asymmetry": 0.87, "isotope": "87Rb", "quadrupole_coupling_size_MHz": 7.21, "highest_NQR_line_MHz": 4.04}, "Ca": {"Vzz_1e21_V_per_m2": 1.44, "asymmetry": 0.57, "isotope": "43Ca", "quadrupole_coupling_size_MHz": 1.42, "highest_NQR_line_MHz": 0.295}, "Pu": {"Vzz_1e21_V_per_m2": null}, "Cl1": {"Vzz_1e21_V_per_m2": 4.09, "asymmetry": 0.27, "Vzz_axis": "along b", "isotope": "35Cl", "quadrupole_coupling_size_MHz": 8.09, "highest_NQR_line_MHz": 4.09}, "Cl2": {"Vzz_1e21_V_per_m2": -5.89, "asymmetry": 0.56, "Vzz_axis": "at 84° to its shortest bond (to Pu)", "isotope": "35Cl", "quadrupole_coupling_size_MHz": 11.6, "highest_NQR_line_MHz": 6.11}, "Cl3": {"Vzz_1e21_V_per_m2": 5.79, "asymmetry": 0.33, "Vzz_axis": "at 17° to its shortest bond (to Pu)", "isotope": "35Cl", "quadrupole_coupling_size_MHz": 11.4, "highest_NQR_line_MHz": 5.82}}}, "ground_state": {"method": "r²SCAN+U", "program": "dft", "energy_above_hull_meV_per_atom": 62, "magnetic_order": "ferromagnetic", "kind_of_order_is_decided_in_this_method": false}, "notes_on_the_results": {"notes": ["In 10²¹ V/m², Vzz comes out as +19.7 (asymmetry 0.23) at Pu. That isn't given as a value, since the f shell may be partly filled, and this calculation can't be relied on for which of its orbitals are filled.", "By Löwdin's projections, Cl1's p orbital along the axis of Vzz holds 1.84 electrons, and the two across it 1.89 each on average; Cl2's p orbital along the axis of Vzz holds 1.89 electrons, and the two across it 1.81 each on average; Cl3's p orbital along the axis of Vzz holds 1.77 electrons, and the two across it 1.87 each on average. These counts move charge from anions to cations, so they compare only between sites with like neighbours, and to about 0.03 electron. In our tests an imbalance of under 0.2 electron followed the gradient poorly.", "Where the asymmetry is near 1, Vzz's sign and axis say little.", "The remaining notes are on the crystal's structure and ground state.", "The ground state's moments on plutonium are the spins alone, without the orbital moments that spin–orbit coupling brings. The real moments on plutonium, and their order, may be quite different, or they may vanish.", "The magnetic order is undecided, since the lowest states are too close to rank with confidence.", "The electrons with a U may settle in several states, and this is the lowest that a search found in this cell."]}, "run_times": {"this_property": ["r²SCAN+U single point with electric field gradients (12 atoms, 96 k-points, spin-polarised): 44 s on 16 vCPUs (Intel Xeon).", "r²SCAN+U single point (12 atoms, 96 k-points, spin-polarised): 49 s on 16 vCPUs (Intel Xeon).", "Together these used 25 vCPU-minutes."]}}